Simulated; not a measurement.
{"formula": "Mo2Cr3C2", "space_group": "C2/m", "property": "surface energy and work function", "of": {"face": "(0 1 0)", "termination": "Mo2Cr3C2, with Mo2Cr3C2 at 1.43 Å beneath it as cut"}, "method": {"name": "r²SCAN on a slab", "program": "dft", "known_error": "In our r²SCAN tests on four faces of Fe and Ni, work functions were 0.25 to 1.0 eV too low, and Fe's mean surface energy matched measurement; other magnets' are untested."}, "notes": ["The slab was started in the crystal's magnetic order, and no other was tried at the face.", "The surface stress is rough: in our test on one face of a metal, it went from 0.8 to 1.9 N/m with the mesh and the thickness.", "The moments are sizes, for each element's outermost atoms, however deep those lie. Each is within a sphere whose radius is about 0.4 of its atom's shortest bond, so a change in that bond at the face changes the value by that alone.", "The slab is bare and stoichiometric. A learned potential (PET-OMat) chose its cut and starting positions, from which r²SCAN relaxed it. A reconstruction may have been missed, and no other thickness was tried.", "The remaining notes are on the crystal's structure and ground state.", "r²SCAN puts the magnetic metals Cr, Fe and Co too low in energy beside many of their compounds, so one that has been made can seem unstable, most of all where that element is among its competing phases."], "caution": "The crystal's structure or ground state is in some doubt; see the notes after the results.", "structure": {"cell": {"a": 8.468, "b": 2.852, "c": 6.698, "beta": 114.85}, "sites": [["Mo", "4i", 0.3375, 0, 0.2093], ["Cr", "2a", 0, 0, 0], ["Cr", "4i", 0.125, 0, 0.4391], ["C", "4i", 0.3591, 0, 0.7624]], "relaxed_in": "r²SCAN", "starting_structure": "a calculated one from the Alexandria database", "slab": {"atoms": 56, "thickness_A": 11.4, "surface_cell": {"a": 6.7, "b": 8.3, "gamma": 67.8}}}, "values": {"surface_energy_J_per_m2": 3.2, "work_function_eV": 4.05, "tensile_surface_stress_averaged_over_directions_N_per_m": 2.8, "outer_atoms_move_out_from_slab_middle_A": {"Mo": -0.2, "Cr": {"least": -0.08, "greatest": 0.37}, "C": -0.09}, "moment_within_spheres_of_topmost_atoms_μB": {"Cr": {"least": 2.44, "greatest": 2.87}}, "their_moment_within_spheres_in_the_crystal_μB": {"Cr": {"least": 0.06, "greatest": 0.72}}}, "ground_state": {"method": "r²SCAN", "program": "dft", "energy_above_hull_meV_per_atom": 139, "magnetic_order": "ferromagnetic", "kind_of_order_is_decided_in_this_method": false}, "notes_on_the_results": {"notes": ["The cut breaks 23.3 Mo–Cr (2.66 to 2.74 Å), 15.5 Cr–C (2.01 to 2.10 Å), 15.5 Cr–Cr (2.39 to 2.85 Å), 11.7 Mo–Mo (2.85 to 2.93 Å) and 7.8 Mo–C (2.26 Å) bonds per nm², for the two new faces together.", "The remaining notes are on the crystal's structure and ground state.", "The magnetic order is undecided, since the lowest states are too close to rank with confidence. DFT often gives a metal weak moments that the real one lacks, so this one's may not be real."]}, "run_times": {"this_property": ["The learned potential PET-OMat, first guess at the structure, which DFT may not use (7 atoms): 9 s on 4 vCPUs (Intel Xeon).", "The learned potential PET-OMat, screening and relaxations of candidate slabs, 4 runs (at most 96 atoms): from 21 s (1 face) to 3.0 min (13 faces) on 16 vCPUs, summing to 4.6 min.", "r²SCAN relaxation in a fixed cell, 4 runs (spin-polarised, cell with vacuum): from 1.7 min (14 atoms, 169 k-points, 6 steps) to 4.7 min (56 atoms, 30 k-points, 9 steps) on 16 vCPUs (Intel Xeon), summing to 14 min.", "r²SCAN single point, 8 runs (spin-polarised): from 64 s (7 atoms, 2,907 k-points) to 4.5 min (56 atoms, 63 k-points, cell with vacuum) on 16 vCPUs (Intel Xeon), summing to 17 min.", "Together these used 9.5 vCPU-hours.", "These runs were for 4 cuts of its faces together."]}}